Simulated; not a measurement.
{"formula": "La2Cu4AgGe3", "space_group": "P-4m2", "property": "relaxed structure and formation energy", "method": {"name": "r²SCAN", "program": "dft", "known_error": "On alloys and other crystals with few anions or none in our tests, it missed measured formation enthalpies by 0.05 eV per atom and volumes by 1.5% on average. Its competing phases and elements may have used any of our builds. Put on one zero, their energies agreed within 0.13 meV per atom in nine of ten, but about one magnetic run in fifty ended in another state."}, "notes": ["A learned potential took the relaxation's first steps, and DFT finished it. No distortion of lower symmetry was looked for, except any that an order of spins or orbitals brings, so the crystal may be unstable against one.", "The hull is built from a list of measured and predicted phases of these elements, in the same method. Most of those were relaxed by a learned potential and then loosely by DFT, which in a few left the potential's cell as it was.", "In our tests the cohesive energies of 22 transition metals missed by 0.4 eV per atom on average, and a compound carries its elements' errors in proportion.", "The states at the Fermi level are averaged over about 0.1 eV.", "A label such as Cu1 counts that element's sites, in the structure's order.", "The formation energy is relative to double hcp La, fcc Cu, fcc Ag and diamond Ge.", "Our list of phases has no other structure of this formula, so none was compared."], "structure": {"cell": {"a": 4.297, "c": 9.958}, "sites": [["La", "2g", 0, 0.5, 0.2401], ["Cu", "1a", 0, 0, 0], ["Cu", "1b", 0.5, 0.5, 0], ["Cu", "2g", 0, 0.5, 0.6315], ["Ag", "1c", 0.5, 0.5, 0.5], ["Ge", "1d", 0, 0, 0.5], ["Ge", "2g", 0, 0.5, 0.872]], "relaxed_in": "r²SCAN", "before_relaxation": {"source": "a calculated one from the Alexandria database", "space_group": "P-4m2", "cell": {"a": 4.343, "c": 9.959}, "sites": [["La", "2g", 0, 0.5, 0.2401], ["Cu", "1a", 0, 0, 0], ["Cu", "1b", 0.5, 0.5, 0], ["Cu", "2g", 0, 0.5, 0.6318], ["Ag", "1c", 0.5, 0.5, 0.5], ["Ge", "1d", 0, 0, 0.5], ["Ge", "2g", 0, 0.5, 0.8727]]}}, "values": {"formation_energy_eV_per_atom": -0.485, "energy_above_hull_meV_per_atom": 40, "cohesive_energy_eV_per_atom": 4.28, "band_gap_eV": 0.0, "states_at_fermi_level_per_eV_per_atom": 0.32, "unenhanced_sommerfeld_coefficient_mJ_per_K2_per_mol_of_atoms": 0.76, "density_g_per_cm3": 7.75, "volume_Å3_per_atom": 18.39, "magnetic_order": "none", "dimensions_of_bonding": 3, "is_polar": false, "nearest_neighbours_Å": {"Cu–Ge": 2.39, "Cu–Ag": 2.52, "La–Cu": 3.21}, "neighbours": {"La": "8 Cu (4 at 3.21 and 4 at 3.30 Å), 6 Ge (4 at 3.24 and 2 at 3.36 Å) and 2 Ag at 3.36 Å [1 more Ge at 3.67 Å]", "Cu1 and Cu2": "4 Ge at 2.50 Å, 4 Cu at 3.04 Å and 4 La at 3.21 Å", "Cu3": "3 Ge (1 at 2.39 and 2 at 2.52 Å), 2 Ag at 2.52 Å and 4 La at 3.30 Å", "Ag": "4 Cu at 2.52 Å, 4 Ge at 3.04 Å and 4 La at 3.36 Å [distorted cuboctahedron]", "Ge1": "4 Cu at 2.52 Å, 4 Ag at 3.04 Å and 4 La at 3.36 Å [distorted cuboctahedron]", "Ge2": "5 Cu (1 at 2.39 and 4 at 2.50 Å) and 4 La at 3.24 Å [1 more La at 3.67 Å]"}, "shortest_distances_of_other_pairs_Å": {"Ge–Ge": 3.97}, "lowest_mixture_of_other_formulas": [{"formula": "La3Cu4Ge4", "space_group": "Immm", "share_of_atoms": 0.55, "formation_energy_eV_per_atom": -0.681, "structure_is_from": "OQMD"}, {"formula": "LaCu2Ge2", "space_group": "I4/mmm", "share_of_atoms": 0.25, "formation_energy_eV_per_atom": -0.601, "structure_is_from": "the Materials Project"}, {"formula": "Ag", "share_of_atoms": 0.1}, {"formula": "Cu", "share_of_atoms": 0.1}], "energy_above_that_mixture_meV_per_atom": 40}, "notes_on_the_results": {"notes": ["No lower state came from starting with parallel or opposed spins."]}, "run_times": {"relaxation_and_ground_state": ["The learned potential PET-MAD, first guess at the structure, which DFT may not use (10 atoms): 12 s on 4 vCPUs (AMD EPYC).", "r²SCAN single point, 8 runs (10 atoms): from 13 s (192 k-points, light settings) to 40 s (192 k-points, spin-polarised, light settings) on 4 vCPUs (AMD EPYC), summing to 2.9 min.", "r²SCAN single point, 4 runs (20 atoms, spin-polarised, light settings): from 17 s (98 k-points) to 30 s (96 k-points) on 16 vCPUs (AMD EPYC), summing to 95 s.", "r²SCAN relaxation (10 atoms, 200 k-points, 5 steps): 27 s on 4 vCPUs (AMD EPYC).", "r²SCAN relaxation (10 atoms, 486 k-points, 5 steps): 19 s on 16 vCPUs (AMD EPYC).", "r²SCAN single point with band energies (10 atoms, 256 k-points, bands at 126 k-points): 22 s on 16 vCPUs (AMD EPYC).", "Together these used 50 vCPU-minutes."]}}